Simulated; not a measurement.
{"formula": "AgZn6Ga2", "space_group": "Immm", "property": "Bader charges", "method": {"name": "r²SCAN, with Bader's analysis of the density", "program": "our DFT code", "known_error": "In our tests on over 100 crystals, our DFT code's and VASP's mean charges of an element differed by 0.01 e in the median, and by about 0.3 e at most, in perchlorates, where our DFT code's match a calculation with all the electrons."}, "notes": ["Sites are numbered by element in the order of the structure's list, and are given only where an element's atoms differ by 0.05 e or more.", "A Bader charge is not an oxidation state: in a salt it's usually smaller, and in an alloy it also counts how the atoms share the space.", "Our own script averages the atoms' charges, and gives any maximum of the density on a bond between two like atoms of a non-metal or metalloid to those atoms.", "Electrons between the atoms, as in an electride, count as an atom's unless the density has a maximum there."], "values": {"mean_charges_e": {"Ag": -0.45, "Zn": 0.13, "Ga": -0.17}, "charges_of_unlike_sites_e": {"Zn1": 0.19, "Zn2": 0.1}, "mean_basin_volumes_Å3": {"Ag": 19.1, "Zn": 15.4, "Ga": 17.9}}, "structure": {"cell": {"a": 4.265, "b": 7.06, "c": 9.786}, "sites": [["Ag", "2a", 0, 0, 0], ["Zn", "4h", 0, 0.282, 0.5], ["Zn", "8l", 0, 0.3123, 0.1526], ["Ga", "4i", 0, 0, 0.2941]], "relaxed_in": "r²SCAN", "starting_structure": "a calculated one from the Alexandria database"}, "ground_state": {"method": "r²SCAN", "program": "our DFT code", "energy_above_hull_meV_per_atom": 48, "magnetic_order": "none"}, "run_times": {"this_property": ["Our DFT code, r²SCAN single point with Bader charges (9 atoms, 576 k-points): 42 s on 4 vCPUs (AMD EPYC)."]}}